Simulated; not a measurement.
{"formula": "BaScGa", "space_group": "P4/nmm", "property": "orbital make-up of the electronic states", "method": {"name": "r²SCAN, with Löwdin's projections of the states", "program": "our DFT code", "known_error": "In our tests on 61 crystals, our DFT code and VASP agreed within 0.05 eV on a centre and 1 point on a share nine times in ten, but another choice of orbitals often changes a share by 10 to 60% of itself, and typically moves a centre by 0.1 eV, or by 0.3 for an early metal's d and 0.7 for a metal's p."}, "notes": ["Our DFT code projects the states on free atoms' orbitals, made orthogonal by Löwdin's method, and our own script averages over energy, so counts and shares are approximate.", "A shell's centre is the mean energy of the middle 80% of its filled states, over all its element's atoms, and its marks are the means around their 10% and 90% points. Its count includes its share of the bonds, so a formally empty shell has one too.", "Energies are from the Fermi level, and states are counted down to −17 eV. A shell may have gaps between its marks, so its centre is a mean and needn't be a level. Weight in a distant band can pull a mark far out, and the centre too.", "Densities of states are of both spins, and are converged to about 5%, except beside narrow peaks and in dips. Those at the Fermi level are averaged over about 0.1 eV, so beside a steep edge they take in its tail.", "The rest of the states lies in shells that aren't named, such as most elements' outer s, or in no orbital, as between the atoms. Most metals' empty p shells aren't projected on, so their neighbours' counts and shares take in part of that weight.", "The empty d shell of Ba is projected on for the shares, and not for the counts.", "The d shells of Ba and Sc are wide enough to take in part of the neighbours' states, so their weight in the filled states and at the Fermi level can be too high.", "These states are calculated without spin–orbit coupling, which would split Ba 5p."], "values": {"filled_shells": {"Ba 5p": {"electrons_per_atom": 6.0, "centre_eV": -14.02, "lower_mark_eV": -14.3, "upper_mark_eV": -13.8}, "Sc 3d": {"electrons_per_atom": 1.7, "centre_eV": -1.02, "lower_mark_eV": -4.2, "upper_mark_eV": -0.3}, "Ga 4s": {"electrons_per_atom": 1.4, "centre_eV": -5.67, "lower_mark_eV": -6.3, "upper_mark_eV": -4.5}, "Ga 4p": {"electrons_per_atom": 3.4, "centre_eV": -0.98, "lower_mark_eV": -2.3, "upper_mark_eV": -0.3}}, "states_at_the_fermi_level_per_eV_per_atom": 0.16, "mean_states_per_eV_per_atom_in_ranges_from_the_fermi_level": {"−1.5 to 0 eV": 0.94, "−0.3 to 0 eV": 0.74, "0 to 0.3 eV": 0.12, "0 to 1.5 eV": 0.85}, "shares_at_the_fermi_level_percent": {"Ga 4p": 56, "Ba 5d": 19, "Sc 3d": 19, "the rest": 6}, "states_at_the_fermi_level_per_eV_per_atom_of_its_element": {"Ba 5d": 0.088, "Sc 3d": 0.088, "Ga 4s": 0.001, "Ga 4p": 0.26}}, "structure": {"origin_choice": 2, "cell": {"a": 4.952, "c": 7.557}, "sites": [["Ba", "2c", 0.25, 0.25, 0.3641], ["Sc", "2a", 0.75, 0.25, 0], ["Ga", "2c", 0.25, 0.25, 0.8176]], "relaxed_in": "r²SCAN", "starting_structure": "a calculated one from the Alexandria database"}, "ground_state": {"method": "r²SCAN", "program": "our DFT code", "energy_above_hull_meV_per_atom": 14, "magnetic_order": "none"}, "notes_on_the_results": {"notes": ["Within 1.5 eV of the Fermi level the density of states, per eV and atom and averaged over about 0.1 eV, is highest (1.89) at the upper end of that range. Within 1.5 eV of the Fermi level it is lowest (0.096) at +0.10 eV."]}, "run_times": {"this_property": ["Our DFT code, r²SCAN single point with density of states, 2 runs (6 atoms, 245 k-points, 1,521-point k-mesh for the density of states): 29 to 33 s each on 4 vCPUs (AMD EPYC).", "Of these, the runs added for the analysis of the shells (methods run: r²SCAN) used 1.9 vCPU-minutes.", "Of these, the runs added for the analysis of the Fermi level (methods run: r²SCAN) used 2.2 vCPU-minutes.", "A calculation may also rest on runs that weren't added for it."]}}